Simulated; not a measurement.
{"formula": "La5Y5Sc2", "space_group": "C2/m", "property": "orbital make-up of the electronic states", "method": {"name": "r²SCAN, with Löwdin's projections of the states", "program": "our DFT code", "known_error": "In our tests on 61 crystals, our DFT code and VASP agreed within 0.05 eV on a centre and 1 point on a share nine times in ten, but another choice of orbitals often changes a share by 10 to 60% of itself, and typically moves a centre by 0.1 eV, or by 0.3 for an early metal's d and 0.7 for a metal's p."}, "notes": ["Our DFT code projects the states on free atoms' orbitals, made orthogonal by Löwdin's method, and our own script averages over energy, so counts and shares are approximate.", "A shell's centre is the mean energy of the middle 80% of its filled states, over all its element's atoms, and its marks are the means around their 10% and 90% points. Its count includes its share of the bonds, so a formally empty shell has one too.", "Energies are from the Fermi level, and states are counted down to −12 eV, or −17 for La 5d, Y 4d and Sc 3d. A shell may have gaps between its marks, so its centre is a mean and needn't be a level. Weight in a distant band can pull a mark far out, and the centre too.", "Densities of states are of both spins, and are converged to about 5%, except beside narrow peaks and in dips. Those at the Fermi level are averaged over about 0.1 eV, so beside a steep edge they take in its tail.", "The rest of the states lies in shells that aren't named, such as most elements' outer s, or in no orbital, as between the atoms. Most metals' empty p shells aren't projected on, so their neighbours' counts and shares take in part of that weight.", "The d shells of La, Y and Sc are wide enough to take in part of the neighbours' states, so their weight in the filled states and at the Fermi level can be too high.", "The f shell of La is empty in the free atom, so its count is mixed in from other states, and its weight in the filled states and at the Fermi level depends much on the projection.", "The remaining notes are on the crystal's structure and ground state.", "r²SCAN can give a metal moments that are too large, or that the real one lacks, and can choose the wrong order."], "values": {"filled_shells": {"La 5d": {"electrons_per_atom": 2.6, "centre_eV": -0.97, "lower_mark_eV": -2.1, "upper_mark_eV": -0.2}, "La 4f": {"electrons_per_atom": 0.1, "centre_eV": -0.56, "lower_mark_eV": -1.4, "upper_mark_eV": -0.1}, "Y 4d": {"electrons_per_atom": 1.9, "centre_eV": -0.87, "lower_mark_eV": -2.0, "upper_mark_eV": -0.2}, "Sc 3d": {"electrons_per_atom": 1.6, "centre_eV": -0.72, "lower_mark_eV": -1.6, "upper_mark_eV": -0.2}}, "states_at_the_fermi_level_per_eV_per_atom": 1.08, "mean_states_per_eV_per_atom_in_ranges_from_the_fermi_level": {"−1.5 to 0 eV": 1.36, "−0.3 to 0 eV": 1.25, "0 to 0.3 eV": 1.03, "0 to 1.5 eV": 1.62}, "shares_at_the_fermi_level_percent": {"La 5d": 39, "Y 4d": 33, "Sc 3d": 13, "La 4f": 4, "the rest": 11}, "states_at_the_fermi_level_per_eV_per_atom_of_its_element": {"La 5d": 1.01, "La 4f": 0.11, "Y 4d": 0.86, "Sc 3d": 0.84}}, "structure": {"cell": {"a": 15.231, "b": 5.263, "c": 11.365, "beta": 116.59}, "sites": [["La", "2a", 0, 0, 0], ["La", "4i", 0.0794, 0, 0.7515], ["La", "4i", 0.1671, 0, 0.502], ["Y", "2d", 0, 0.5, 0.5], ["Y", "4i", 0.2439, 0, 0.243], ["Y", "4i", 0.3342, 0, 0.9979], ["Sc", "4i", 0.416, 0, 0.7551]], "relaxed_in": "r²SCAN", "starting_structure": "a calculated one from the Alexandria database"}, "ground_state": {"method": "r²SCAN", "program": "our DFT code", "energy_above_hull_meV_per_atom": 68, "magnetic_order": "antiferromagnetic"}, "notes_on_the_results": {"notes": ["Within 1.5 eV of the Fermi level the density of states, per eV and atom and averaged over about 0.1 eV, is highest (2.06) at +1.10 eV. Within 1.5 eV of the Fermi level it is lowest (0.91) at −1.30 eV."]}, "run_times": {"this_property": ["Our DFT code, r²SCAN single point with density of states, 2 runs (24 atoms, 7×7×7 k-mesh, 13×13×13 k-mesh for the density of states, spin-polarised): 25 to 30 min each on 32 vCPUs (Intel Xeon).", "Our DFT code, r²SCAN single point with density of states, with its SCF unconverged (24 atoms, 7×7×7 k-mesh, 13×13×13 k-mesh for the density of states, spin-polarised): 93 min on 16 vCPUs (AMD EPYC).", "Together these used 54 vCPU-hours."]}}